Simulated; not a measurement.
{"formula": "CsSc(SeO3)2", "space_group": "Pnma", "property": "relaxed structure and ground state", "method": {"name": "r²SCAN", "program": "VASP 6.6.1", "in_general": "The crystal is relaxed with density functional theory in VASP, a plane-wave PAW code, using r²SCAN, a meta-GGA functional, with spin. DFT starts from a learned potential's guess (PET-MAD or PET-OMat) where that lies near the starting structure, and from the starting structure too where the guess goes far. A few collinear magnetic orders are tried wherever a moment survives, and the relaxation keeps the starting symmetry unless such an order lowers it. All this is at 0 K, for perfectly ordered crystals, without zero-point energy, spin–orbit coupling, a Hubbard U or long-range dispersion forces. VASP gives the energies, forces and stresses, and our own optimiser moves the atoms and the cell, with the stress corrected for the finite cutoff."}, "structure": {"cell": {"a": 17.616, "b": 5.632, "c": 7.022}, "sites": [["Cs", "4c", 0.1064, 0.25, 0.1302], ["Sc", "4c", 0.3706, 0.25, 0.1468], ["Se", "4c", 0.0315, 0.25, 0.6091], ["Se", "4c", 0.2506, 0.25, 0.5849], ["O", "4c", 0.3151, 0.25, 0.4053], ["O", "4c", 0.4347, 0.25, 0.8854], ["O", "8d", 0.0523, 0.0137, 0.7522], ["O", "8d", 0.1952, 0.0162, 0.5214]], "relaxed_in": "r²SCAN", "starting_structure": "a measured one from the Crystallography Open Database", "before_relaxation": {"space_group": "Pnma", "cell": {"a": 17.48, "b": 5.604, "c": 6.992}, "sites": [["Cs", "4c", 0.1062, 0.25, 0.1306], ["Sc", "4c", 0.3698, 0.25, 0.1471], ["Se", "4c", 0.0311, 0.25, 0.6101], ["Se", "4c", 0.2518, 0.25, 0.5848], ["O", "4c", 0.3151, 0.25, 0.407], ["O", "4c", 0.4344, 0.25, 0.8851], ["O", "8d", 0.0524, 0.0128, 0.7529], ["O", "8d", 0.1965, 0.0184, 0.5241]]}}, "values": {"volume_Å3_per_atom": 17.42, "density_g_per_cm3": 4.12, "formation_energy_eV_per_atom": -1.897, "cohesive_energy_eV_per_atom": 4.56, "band_gap_eV": 4.75, "least_direct_gap_eV": 4.78, "magnetic_order": "none"}, "measured": ["Measured at 298 K: a = 17.480 Å, b = 5.604 Å and c = 6.992 Å (Song and Ok, Inorganic Chemistry, 2015; COD 4342921). The relaxed volume is 1.7% larger. In the measured cell, the relaxed fractional coordinates put every atom within 0.04 Å of its measured place."], "notes_on_the_results": {"notes": ["Relaxed CsSc(SeO₃)₂: space group Pnma, 40 atoms in the primitive cell, 17.42 Å³ per atom, 4.12 g/cm³", "Neighbours: Cs has 12 O at 3.12 to 3.88 Å and 4 Se (1 at 3.61, 2 at 3.79 and 1 at 3.89 Å) [3 more Se at 4.08 to 4.15 Å]. Sc has 6 O at 2.06 to 2.16 Å [ScO₆ octahedron, angles 86 to 96°]. Se1 has 3 O at 1.71 Å and 1 Cs at 3.61 Å. Se2 has 3 O at 1.70 Å and 2 Cs at 3.79 Å. O1 and O2 have 1 Se at 1.70 to 1.71 Å, 1 Sc at 2.06 to 2.16 Å (Se–O–Sc 120 to 166°) and 2 Cs at 3.42 to 3.51 Å. O3 has 1 Se at 1.71 Å, 1 Sc at 2.14 Å (Se–O–Sc 118°) and 2 Cs at 3.12 and 3.27 Å. O4 has 1 Se at 1.70 Å, 1 Sc at 2.09 Å (Se–O–Sc 140°) and 2 Cs at 3.42 and 3.88 Å.", "Formation energy: −1.897 eV per atom, from bcc Cs (space group Im-3m), hcp Sc (space group P6_3/mmc, ferromagnetic in r²SCAN, unlike the real metal; the moments lower it by about 40 meV per atom), trigonal Se (space group P3_121) and O₂ molecules.", "Magnetism: no moments survive from a start with parallel spins.", "Band gap (r²SCAN): 4.75 eV, indirect, from a point near k = (0, 0.25, 0.27) to the zone-boundary point k = (0, 0.5, 0.5). The least direct gap is 4.78 eV, at a point near k = (0, 0.43, 0.38). Here k is in the reciprocal axes of the conventional cell."]}, "run_times": {"this_calculation": ["The learned potential PET-MAD, first guess at the structure, which DFT may not use (40 atoms): 14 s on 4 vCPUs (AMD EPYC).", "VASP, r²SCAN single point (40 atoms, 8 k-points, spin-polarised, light settings): 24 min on 4 vCPUs (AMD EPYC).", "VASP, r²SCAN single point (40 atoms, 40 k-points): 9.1 min on 16 vCPUs (Intel Xeon).", "The learned potential PET-OMat, finite-difference Hessian to precondition DFT's relaxation (40 atoms): 10 s on 4 vCPUs (Intel Xeon).", "VASP, r²SCAN relaxation (40 atoms, 8 k-points, 4 steps): 59 min on 16 vCPUs (AMD EPYC).", "VASP, r²SCAN single point with band energies (40 atoms, 16 k-points, bands at 107 k-points): 90 min on 16 vCPUs (AMD EPYC).", "Together these used 44 vCPU-hours."]}}